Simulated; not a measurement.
{"formula": "K2Hg2F7", "space_group": "Cmmm", "property": "magnetic ground state among collinear orders", "method": {"name": "r²SCAN", "program": "dft", "known_error": "On oxides and halides that come out as metals without a U in our tests, it told rightly whether a magnet has a net moment or is an antiferromagnet in 25 of 44, and gave moments to 32 of 38 that have no magnetic order. Its competing phases and elements may have used any of our builds. Put on one zero, their energies agreed within 0.13 meV per atom in nine of ten, but about one magnetic run in fifty ended in another state."}, "notes": ["The moments are spins alone, and a site's is that within a sphere whose radius is about 0.4 of its atom's shortest bond.", "A label such as F1 counts that element's sites, in the structure's order.", "The values with spin–orbit coupling rest on a further run, with no atom moved and the spins started along c. All the others leave it out.", "Without a U, r²SCAN can turn an insulating oxide or halide with moments into a metal.", "r²SCAN can give a metal moments that are too large, or that the real one lacks, and can choose the wrong order."], "caution": "Some of these results are doubtful; see the notes after them.", "structure": {"cell": {"a": 7.402, "b": 8.361, "c": 5.929}, "sites": [["K", "4g", 0.2623, 0, 0], ["Hg", "4j", 0, 0.2257, 0.5], ["F", "2c", 0.5, 0, 0.5], ["F", "4k", 0, 0, 0.2749], ["F", "8m", 0.25, 0.25, 0.2732]], "relaxed_in": "r²SCAN", "starting_structure": "a calculated one from the Alexandria database"}, "values": {"magnetic_order": "ferromagnetic", "kind_of_order_is_decided_in_this_method": false, "net_moment_μB_per_formula_unit": 1.0, "magnetisation_T": 0.064, "site_moments_μB": {"Hg": 0.15, "F1": 0.14, "F2": 0.05, "F3": 0.12}, "spin_polarisation_at_fermi_level_percent": -100, "whole_band_gap_of_the_insulating_spin_eV": 3.25, "with_spin_orbit": {"sizes_of_spin_moments_μB": {"Hg": 0.14}, "net_spin_moment_μB_per_formula_unit": 0.87}, "without_it_on_the_same_k_points": {"sizes_of_spin_moments_μB": {"Hg": 0.15}, "net_spin_moment_μB_per_formula_unit": 1.0}, "list_of_orders": [{"order": "parallel spins", "energy_meV_per_magnetic_atom": 0}, {"order": "spins opposed in none of the Hg–Hg pairs at 3.72 Å and all at 5.93 Å", "energy_meV_per_magnetic_atom": 0.5}, {"order": "spins opposed in half of the Hg–Hg pairs at 3.72 Å and none at 5.93 Å (0.1 μB on Hg)", "energy_meV_per_magnetic_atom": 22}, {"order": "spins opposed in half of the Hg–Hg pairs at 3.72 Å and all at 5.93 Å (0.1 μB on Hg)", "energy_meV_per_magnetic_atom": 23}]}, "ground_state": {"method": "r²SCAN", "program": "dft", "energy_above_hull_meV_per_atom": 82}, "notes_on_the_results": {"notes": ["By their coarse meshes of k-points, the list's energies can be several meV off.", "The polarisation is averaged over about 0.1 eV, and is negative since it favours the minority spin.", "The magnetic order is undecided, since the lowest states are too close to rank with confidence. One of them has opposed spins and no net moment, and the values are for another. The pairs that F bridges at over 140° are Hg–F–Hg at 4.59 Å (180°).", "This is the lowest state found from 13 collinear starts. The list's distances and energies, per Hg, are from rougher runs with fewer k-points, on the structure relaxed from parallel spins. With the full k-points, and relaxed only where that promised a gain, the best other state lies 0.4 meV per Hg higher. The list leaves out further states, from +30 up.", "It is a half-metal, with its gap in the majority spin."]}}